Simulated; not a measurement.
{"material": "amorphous Ta₆₂Ge₁₇Ti₁₃Hf₈ oxide", "family": "optical oxide films and glasses", "design": {"base": "Ta", "second": "Ti", "second_percent": 13, "third": "Ge", "third_percent": 17, "fourth": "Hf", "fourth_percent": 8}, "nominal_atomic_percent": {"Ge": 5.14, "Hf": 2.42, "O": 69.79, "Ta": 18.73, "Ti": 3.93}, "method": "One cell of this glass, which learned potentials quenched from the melt and DFT then relaxed. One cell's values scatter about the glass's. Springs kept the hot anions from pairing. So fast a quench leaves more disorder than a real glass has, and the composition may really crystallise or unmix. VASP then calculated the cells in r²SCAN+rVV10 at one k-point, without spin. A cell counts as relaxed if no force is over 0.15 eV/Å. A learned potential proposes how the ions follow a strain or a field, and directions in which it slides are pinned. That can leave one cell's modulus a fifth too high. The moduli are Voigt's averages, an upper bound. Neighbours are counted within 1.32 times the cation's usual distance to its three nearest anions, and their means are over the cations. The mean bond length averages each kind of bond's median. The formation energy is from the elements' crystals and molecules, whose runs had their own cutoff and k-meshes, with no correction. The electrons' responses are plain r²SCAN's. The spectrum is of independent electrons on a finer mesh, with the empty bands raised by HSE06's shift. Tauc's line is fitted where α is 30,000 to 200,000 per cm, and no gap is given where it ends well below the cells' lowest transitions. The index is at 633 nm, from ε∞ in a finite field, with that spectrum's dispersion.", "check_against_measurements": {"summary": "Against measurements on dense films and bulk glasses of oxides and oxynitrides, this method's mean error, and its root-mean-square error in a change, were: density 1% low and 5% (45 cases); Young's modulus 18% low and 21% (29 cases); index 1% high and 3% (34 cases); dielectric constant κ 3% low and 37% (76 cases); Tauc gap 13% low and 23% (31 cases, and 1 with no value). Over amorphous materials of all sorts, they were 1% high and 2% for 50 bond lengths, and 1% high and 13% for 53 coordination numbers. No formation energy or thermal conductivity was compared.", "properties": {"density": {"bar": "met", "least_change_taken_as_resolved": "12%"}, "Young's modulus": {"bar": "missed, with an error in a change of 21% (23% among films), against a bar of 11% and 64% for predicting no change", "least_change_taken_as_resolved": "26%"}, "refractive index": {"bar": "missed, with an error in a change of 4.1% among films, against a bar of 3.5% and 19% for predicting no change", "least_change_taken_as_resolved": "7%"}, "dielectric constant κ": {"bar": "missed, with an error in a change of 37% (45% among films), against a bar of 15% and 90% for predicting no change", "least_change_taken_as_resolved": "57%"}, "Tauc gap": {"bar": "missed, with an error in a change of 23%, against a bar of 9% and 39% for predicting no change", "least_change_taken_as_resolved": "26%"}, "mean bond length": {"bar": "missed, with an error in a change of 2.7% among films, against a bar of 2% and 22% for predicting no change", "least_change_taken_as_resolved": "4%"}, "mean coordination number": {"bar": "missed, with an error in a change of 13% (15% among films), against a bar of 10% and 69% for predicting no change", "least_change_taken_as_resolved": "17%"}}}, "atoms_in_the_cell": {"Ge": 5, "Hf": 2, "O": 72, "Ta": 20, "Ti": 4}, "density_g_per_cm3": 6.443, "youngs_modulus_gpa": 76.196, "mean_coordination": 5.194, "mean_bond_length_angstrom": 1.925, "formation_energy_ev_per_atom": -2.88, "static_dielectric_constant": 15.391, "refractive_index": 2.037, "tauc_gap_ev": 4.364, "bulk_modulus_gpa": 47.258, "shear_modulus_gpa": 30.942, "electronic_dielectric_constant": 3.99, "hse06_gap_between_levels_at_gamma_ev": 4.533, "failures": [], "structure_from_the_learned_potential": {"cubic_cell_side_angstrom": 11.456, "positions_angstrom": {"Ge": [[10.273, 3.664, 4.359], [10.256, 9.06, 10.849], [3.776, 5.915, 3.581], [1.389, 11.046, 3.034], [5.046, 3.262, 8.375]], "Hf": [[4.021, 0.262, 6.964], [2.307, 8.076, 1.755]], "O": [[6.769, 3.328, 8.392], [7.153, 2.895, 3.375], [0.361, 11.062, 4.452], [5.216, 0.93, 3.241], [3.365, 7.253, 7.618], [7.981, 9.373, 5.956], [9.924, 9.384, 3.259], [2.167, 2.31, 3.963], [2.991, 5.954, 5.195], [4.113, 7.399, 2.55], [10.967, 7.725, 9.909], [10.542, 9.311, 6.406], [9.416, 2.741, 7.971], [9.541, 3.77, 2.773], [5.573, 9.315, 10.047], [10.247, 0.966, 10.116], [4.305, 4.75, 7.871], [6.04, 7.804, 7.707], [1.326, 8.336, 5.05], [3.701, 2.23, 1.027], [4.459, 6.852, 10.17], [0.412, 11.034, 8.408], [3.195, 0.163, 8.789], [4.665, 2.045, 7.219], [4.463, 9.721, 7.434], [7.855, 8.487, 2.912], [3.555, 4.383, 2.754], [6.225, 7.722, 0.994], [4.608, 2.943, 10.029], [5.698, 11.164, 5.685], [1.001, 3.906, 1.635], [9.538, 8.514, 0.89], [10.496, 6.136, 1.741], [7.929, 0.041, 3.383], [7.587, 5.328, 7.083], [5.559, 5.885, 3.793], [11.189, 4.913, 10.842], [2.25, 3.717, 6.435], [5.08, 0.062, 0.566], [9.446, 0.047, 7.364], [10.653, 7.255, 4.168], [7.268, 2.042, 5.907], [5.766, 8.27, 4.883], [8.909, 7.737, 7.986], [9.075, 4.139, 5.485], [0.176, 10.145, 11.045], [11.053, 2.224, 4.969], [7.854, 6.087, 2.622], [3.301, 9.666, 1.161], [5.622, 9.541, 2.757], [6.682, 2.613, 0.881], [9.943, 11.27, 1.405], [7.598, 10.342, 0.512], [8.744, 4.361, 0.56], [1.753, 7.005, 0.172], [2.634, 9.09, 9.62], [0.892, 6.103, 6.597], [0.545, 2.058, 7.53], [1.777, 5.555, 8.958], [1.128, 0.896, 1.903], [3.051, 11.0, 3.492], [9.03, 9.78, 9.741], [2.362, 0.663, 6.059], [1.444, 0.857, 10.793], [10.634, 2.468, 0.721], [7.333, 6.335, 9.97], [7.183, 10.208, 8.151], [6.435, 0.773, 10.067], [6.0, 5.0, 0.926], [1.917, 6.511, 3.06], [0.207, 4.713, 4.316], [0.991, 9.364, 2.557]], "Ta": [[7.015, 10.475, 10.166], [1.372, 2.227, 5.766], [0.714, 6.322, 10.268], [7.572, 4.209, 1.946], [11.198, 9.262, 4.671], [6.773, 1.247, 4.176], [11.193, 0.786, 0.381], [9.001, 9.609, 7.539], [2.452, 2.974, 2.251], [6.116, 9.376, 6.306], [4.194, 8.351, 8.887], [5.316, 1.856, 11.427], [6.181, 7.578, 3.031], [2.666, 5.504, 7.192], [8.033, 3.425, 6.946], [10.544, 1.192, 8.305], [1.73, 10.866, 9.65], [4.467, 10.787, 2.198], [5.962, 6.432, 11.219], [0.909, 6.427, 4.74]], "Ti": [[7.456, 6.713, 8.149], [9.5, 7.386, 2.532], [8.603, 10.227, 2.107], [10.606, 4.323, 1.11]]}}, "structure_relaxed_by_dft": {"cubic_cell_side_angstrom": 11.356, "positions_angstrom": {"Ge": [[10.224, 3.608, 4.331], [10.129, 8.978, 10.783], [3.714, 5.803, 3.403], [1.37, 10.911, 3.02], [5.109, 3.36, 8.387]], "Hf": [[4.03, 0.33, 7.024], [2.326, 8.042, 1.605]], "O": [[6.833, 3.422, 8.449], [7.059, 2.895, 3.447], [0.405, 10.947, 4.486], [5.257, 0.881, 3.085], [3.292, 7.224, 7.47], [7.847, 9.285, 5.936], [9.855, 9.275, 3.315], [2.18, 2.298, 3.934], [2.991, 5.811, 5.086], [4.137, 7.227, 2.213], [10.825, 7.682, 9.779], [10.411, 9.224, 6.468], [9.397, 2.787, 7.957], [9.431, 3.738, 2.778], [5.493, 9.188, 9.943], [10.061, 0.909, 10.064], [4.392, 4.833, 7.821], [5.908, 7.757, 7.571], [1.346, 8.241, 5.077], [3.736, 1.823, 1.062], [4.314, 6.808, 10.117], [0.432, 10.947, 8.369], [3.233, 0.203, 8.863], [4.699, 2.108, 7.285], [4.378, 9.684, 7.368], [7.758, 8.481, 2.958], [3.555, 4.244, 2.59], [6.38, 7.644, 0.891], [4.628, 3.102, 10.059], [5.636, 11.165, 5.632], [1.023, 3.771, 1.536], [9.44, 8.448, 0.942], [10.419, 6.086, 1.797], [7.904, 0.044, 3.47], [7.388, 5.312, 6.846], [5.479, 5.845, 3.732], [11.035, 4.868, 10.706], [2.334, 3.614, 6.413], [5.26, 11.259, 0.261], [9.331, 0.066, 7.312], [10.548, 7.16, 4.228], [7.24, 2.04, 5.932], [5.593, 8.285, 4.729], [8.731, 7.641, 7.941], [9.12, 4.178, 5.511], [0.152, 10.067, 10.993], [10.957, 2.138, 4.928], [7.781, 6.075, 2.654], [3.155, 9.721, 0.941], [5.46, 9.438, 2.519], [6.69, 2.56, 0.927], [9.93, 11.163, 1.535], [7.604, 10.336, 0.562], [8.645, 4.385, 0.576], [1.664, 6.92, 0.125], [2.524, 8.975, 9.507], [0.893, 5.962, 6.517], [0.57, 2.038, 7.494], [1.802, 5.441, 8.852], [1.098, 0.915, 1.931], [3.065, 10.911, 3.353], [8.862, 9.69, 9.709], [2.408, 0.623, 6.029], [1.387, 0.929, 10.739], [10.422, 2.462, 0.74], [7.144, 6.131, 9.807], [7.043, 10.202, 8.133], [6.478, 0.947, 9.856], [5.915, 4.946, 0.995], [1.968, 6.493, 2.988], [0.294, 4.609, 4.208], [1.007, 9.229, 2.544]], "Ta": [[6.836, 10.472, 10.174], [1.383, 2.167, 5.74], [0.672, 6.251, 10.087], [7.49, 4.166, 1.996], [11.103, 9.16, 4.752], [6.689, 1.195, 4.214], [11.05, 0.804, 0.406], [8.828, 9.533, 7.571], [2.434, 2.792, 2.169], [5.984, 9.306, 6.204], [4.111, 8.263, 8.8], [5.37, 1.839, 11.275], [6.113, 7.515, 2.919], [2.696, 5.429, 7.092], [8.002, 3.442, 6.903], [10.436, 1.19, 8.265], [1.716, 10.785, 9.647], [4.419, 10.784, 1.969], [5.852, 6.332, 11.119], [0.937, 6.345, 4.679]], "Ti": [[7.275, 6.611, 8.019], [9.412, 7.332, 2.599], [8.544, 10.145, 2.15], [10.492, 4.314, 1.085]]}}, "run_times": ["melt and quench on the learned potential PET-MAD-S 1.6 (with VASP's single points, to correct its pressure), 6 runs (96 to 103 atoms): 8,172 to 16,192 s each on 4 vCPUs (AMD EPYC).", "r²SCAN+rVV10 relaxation in VASP, 6 runs (96 to 103 atoms): 836 to 5,919 s each on 16 vCPUs (AMD EPYC, Intel Xeon).", "r²SCAN response to a field in VASP, 4 runs (96 to 103 atoms): 1,675 to 2,764 s each on 16 vCPUs (AMD EPYC, Intel Xeon).", "r²SCAN+rVV10 force constants in VASP, 4 runs (96 to 103 atoms): 1,247 to 1,884 s each on 16 vCPUs (AMD EPYC, Intel Xeon).", "r²SCAN+rVV10 elastic constants in VASP, 6 runs (96 to 103 atoms): 1,409 to 2,669 s each on 16 vCPUs (AMD EPYC, Intel Xeon).", "HSE06 levels in VASP, 4 runs (96 to 103 atoms): 251 to 373 s each on 16 vCPUs (AMD EPYC, Intel Xeon).", "r²SCAN optical spectrum in VASP, 4 runs (96 to 103 atoms): 886 to 1,128 s each on 16 vCPUs (AMD EPYC, Intel Xeon)."]}